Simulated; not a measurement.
{"formula": "CaO3", "space_group": "Aea2", "property": "spontaneous polarisation and its reversal", "method": {"name": "r²SCAN, by the Berry phase along a path from a relaxed non-polar structure, at 0 K", "program": "The DFT code, with our own scripts for that structure, the path, the branch and the barrier", "known_error": "No measurement tests this route's polarisation, but those of 22 ferroelectric phases were typically 28% from the measured ones in our tests."}, "notes": ["The polarisation by this route is the change from the reference, a non-polar structure halfway to the reversed crystal, on the one branch that the Berry phase follows over 7 points of a path from there to the crystal, which are interpolated and not relaxed. It is the charge that this route carries, and one that moves other atoms, or turns whole molecules, can give another size or the opposite sign.", "The reference was relaxed with its symmetry held, and is given with its own axes, origin and order of sites.", "The reference is the top of the path. Another route could be easier.", "The ideal field comes from the path's steepest slope of the energy against the polarisation, with the whole crystal turning over at once. Real crystals switch at far lower fields, by moving the walls between domains, if they don't break down first.", "The search went on to far references, which take a large shear, or a shift of over 1.2 Å for some atom or 0.56 Å as a root mean square.", "The remaining notes are on the crystal's structure and ground state.", "The gap in r²SCAN is typically 20 to 30% too narrow, by our tests."], "caution": "Some of these results are doubtful; see the notes after them.", "values": {"spontaneous_polarisation_μC_per_cm2": null, "switching_barrier_upper_bound_meV_per_atom": 374, "polar_well_depth_upper_bound_meV_per_atom": 256, "ideal_switching_field_upper_bound_MV_per_cm": 211, "polarisation_by_this_route_μC_per_cm2": 38.6, "its_components_along_the_axes_μC_per_cm2": {"c": -38.6}, "quanta_between_branches_μC_per_cm2": {"c": 93.2}, "shifts_along_the_polarisation_Å": {"Ca": 0.39, "O1": 0.15, "O2": -0.08}, "reference_band_gap_eV": 1.54, "reference_energy_above_the_crystal_meV_per_atom": 374, "reference_structure": {"space_group": "P2/c", "cell": {"a": 4.156, "b": 5.448, "c": 5.826, "beta": 130.67}, "sites": [["Ca", "2e", 0, 0.2263, 0.25], ["O", "2b", 0.5, 0.5, 0], ["O", "4g", 0.1643, 0.2128, 0.9074]]}}, "structure": {"cell": {"a": 5.656, "b": 6.08, "c": 5.607}, "sites": [["Ca", "4a", 0, 0, 0], ["O", "4a", 0, 0, 0.468], ["O", "8b", 0.1319, 0.1465, 0.6217]], "relaxed_in": "r²SCAN", "starting_structure": "a calculated one from the Open Quantum Materials Database"}, "ground_state": {"method": "r²SCAN", "program": "dft", "energy_above_hull_meV_per_atom": 89, "magnetic_order": "none"}, "notes_on_the_results": {"notes": ["The polarisation is given as this route's and not as the crystal's, since the route breaks covalent bonds of O, and so doesn't show that a field could reverse the crystal.", "The shifts of the crystal's sites run from the reference to the crystal, and are measured from the mean of the O atoms. The largest shift in any direction is 0.74 Å, of O.", "The path has a gap at every point that was calculated.", "Another reference, in space group P2/c, lies 256 meV per atom above the crystal, so the polar well is at most that deep. It gives no polarisation, since it has no gap, or one under 0.15 eV, in r²SCAN (whose gaps are usually too narrow).", "Another reference, in space group Cmce, lies 744 meV per atom above the crystal. It gives no polarisation, since it has no gap, or one under 0.15 eV, in r²SCAN (whose gaps are usually too narrow).", "Another reference, in space group P4_2/nmc, lies 1011 meV per atom above the crystal. It gives no polarisation, since it has no gap, or one under 0.15 eV, in r²SCAN (whose gaps are usually too narrow).", "A far one, in space group Cmce, lies 1054 meV per atom above the crystal. It gives no polarisation, since it has no gap, or one under 0.15 eV, in r²SCAN (whose gaps are usually too narrow)."]}, "run_times": {"this_property": ["r²SCAN relaxation, 6 runs (8 atoms): from 8 s (90 k-points, 2 steps) to 15 s (96 k-points, 17 steps) on 4 vCPUs (AMD EPYC), summing to 63 s.", "r²SCAN relaxation, 6 runs (8 atoms): from 7 s (384 k-points, 5 steps) to 15 s (980 k-points, 5 steps) on 16 vCPUs (AMD EPYC), summing to 58 s.", "r²SCAN single point, 2 runs (8 atoms): 10 s (360 k-points) and 15 s (960 k-points) on 4 vCPUs (AMD EPYC).", "r²SCAN single point (8 atoms, 840 k-points): 12 s on 16 vCPUs (AMD EPYC).", "r²SCAN single point with band energies, 7 runs (8 atoms): from 5 s (90 k-points, bands at 10 k-points) to 17 s (90 k-points, bands at 206 k-points) on 4 vCPUs (AMD EPYC), summing to 63 s.", "r²SCAN single point with band energies, 2 runs (8 atoms, 500 k-points): 10 s (bands at 383 k-points) and 12 s (bands at 1,186 k-points) on 16 vCPUs (AMD EPYC).", "r²SCAN single point with Berry-phase polarisation, 7 runs (8 atoms, 384 k-points): 18 to 31 s each on 4 vCPUs (AMD EPYC), summing to 3.1 min.", "Together these used 47 vCPU-minutes."]}}